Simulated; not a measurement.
{"formula": "K2ZnSnO4", "space_group": "I-4", "property": "Bader charges", "method": {"name": "r²SCAN, with Bader's analysis of the density", "program": "our DFT code", "known_error": "In our tests on over 100 crystals, our DFT code's and VASP's mean charges of an element differed by 0.01 e in the median, and by about 0.3 e at most, in perchlorates, where our DFT code's match a calculation with all the electrons."}, "notes": ["A Bader charge is not an oxidation state: in a salt it's usually smaller, and in an alloy it also counts how the atoms share the space.", "Our own script averages the atoms' charges, and gives any maximum of the density on a bond between two like atoms of a non-metal or metalloid to those atoms.", "The values leave out spin–orbit coupling.", "The remaining notes are on the crystal's structure and ground state.", "The gap of an oxide of Zn, Cd, In or tetravalent Sn in r²SCAN is often half the real one."], "values": {"mean_charges_e": {"K": 0.84, "Zn": 1.29, "Sn": 2.32, "O": -1.32}, "mean_basin_volumes_Å3": {"K": 19.1, "Zn": 11.5, "Sn": 13.8, "O": 17.1}}, "structure": {"cell": {"a": 5.877, "c": 7.645}, "sites": [["K", "2a", 0, 0, 0], ["K", "2c", 0, 0.5, 0.25], ["Zn", "2b", 0, 0, 0.5], ["Sn", "2d", 0, 0.5, 0.75], ["O", "8g", 0.1505, 0.2561, 0.618]], "relaxed_in": "r²SCAN", "starting_structure": "a calculated one from the Alexandria database"}, "ground_state": {"method": "r²SCAN", "program": "our DFT code", "energy_above_hull_meV_per_atom": 26, "magnetic_order": "none"}, "run_times": {"this_property": ["Our DFT code, r²SCAN single point with Bader charges (8 atoms, 7×7×7 k-mesh): 16 s on 4 vCPUs (Intel Xeon)."]}}